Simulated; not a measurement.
{"property": "core-level binding energies and their shifts (XPS)", "surface": "Si₀.₅Ge₀.₅(100)-(2×1), with one H on each dimer atom", "species": "HfBr4 (hafnium tetrabromide), adsorbed whole. Its Hf is bonded to 1 H of the surface.", "structure_from": "r²SCAN+rVV10 in our DFT code relaxed it, after a search with a learned potential. It's the lowest structure found in which the adsorbate stays whole, and its reactions, which may lead lower, weren't searched for. In that functional it lies at -0.53 eV from the clean slab and the free adsorbate.", "series": ["Core levels after adsorption of compounds of Hf on Si₀.₅Ge₀.₅(100)-(2×1), with one H on each dimer atom, changing the ligands", "Core levels after adsorption of the compounds MBr4 on Si₀.₅Ge₀.₅(100)-(2×1), with one H on each dimer atom, changing the central atom M", "Core levels after adsorption of HfBr4 on H-ended (100) faces, changing the semiconductor"], "slab": "The slab was cut from the bulk crystal, with 7 atomic layers and an H-capped back. The lowest 2 layers and their H are held. Here its cell has 28 Si, 28 Ge, 24 H, Hf and 4 Br in all, on 1.22 nm², which makes 0.82 of the added species per nm². The alloy is one random arrangement, with each layer half Ge and every dimer Si–Ge, whereas Ge gathers at a real face.", "definition": "A binding energy is the energy that takes one electron out of that atom's core shell, with the other electrons relaxed and the nuclei held, as in the main line of an X-ray photoelectron spectrum (XPS). It counts from the clean face's vacuum level, with the substrate's own lines held where they are on the clean face, as spectra are aligned in practice. A measured spectrum counts from the sample's Fermi level, and so lies several eV lower, so it's the distances between the lines here, the substrate's included, that compare with one. A shift is this line less the other, so that a positive one is a higher binding energy. Its initial-state part is the change in the depth of the shell's Kohn–Sham level without a hole, and its final-state part is the rest, which is negative where the hole is better screened. Satellites, multiplets and vibrations are left out.", "method": "Plane-wave PAW DFT in VASP 6.6.1, in r²SCAN, HSE06 and PBEsol, all on that one structure, with a cutoff of 450 eV, real-space projectors, Gaussian smearing of 0.05 eV, a shifted 2×2 mesh, and the Coulomb kernel cut off across the vacuum. The PAW files are Si_GW, Ge_d, H, Hf_sv_GW and Br_GW. Each energy is the difference of two self-consistent total energies, with and without the hole (ΔSCF). The hole is spherical and has no spin, and the rest of the core is frozen. The runs have no spin. The electron leaves the slab. Our own classical correction turns the thin slab, with a hole in every cell, into a thick solid with one hole. It treats the hole as a charge in a layered dielectric (after Komsa and Pasquarello, Phys. Rev. Lett. 110, 095505, 2013), whose permittivity is the slab's own answer to a field in r²SCAN. With a hole the bands' fillings are held, with few or no empty bands, so VASP's warnings of too few bands and of their order are expected. The energy is minimised until a step gains under 3 meV, or for at most 16 steps (twice, if those still gain over 30), in PBEsol from the ground state's orbitals, and then in each other functional from the last one's. That aims at the state which grows out of the ground state, though where the hole pulls an empty level down, electrons can drift into it. Ge's 3d shell is in the valence, so a hole in its 3p shell stands in for one in 3d. HSE06 took one point of that mesh, plus r²SCAN's change from there to the whole mesh. Charges are Bader's, from critic2, and count the hole's own. They're only a rough guide to a shift, since a hole makes its atom's basin swell, and the border between two atoms of one element moves easily. So a species' gain of Bader electrons overstates what the hole draws from the slab, most of all where its atom is bonded to the surface. A bond here is a distance within about 0.4 Å of the sum of two covalent radii.", "scale": "The calculation gives only differences, so each functional is made to match one measured line of each element, which no shift depends on: Hf 4f7/2 at 14.2 eV from the Fermi level in hafnium (as given by the X-Ray Data Booklet), with HSE06 made to match r²SCAN on HfCl4 gas instead; Br 3d5/2 at 77.36 eV in HBr gas (as given by Beach, 1985); Ge 3d5/2 at 36.85 eV in GeH4 gas (our estimate from the unresolved doublet's 36.9 eV in Perry and Jolly, 1973, on a later calibration); Si 2p3/2 at 107.1 eV in SiH4 gas (our estimate from the 107.3 eV that Ozaki et al., 2016 give for Si 2p, which we take for the doublet's centre). ", "known_errors": "Our lab check was on bare and ended faces of Si, Ge, diamond and SiC, small organic molecules on Si and Ge, and bare III–V faces. r²SCAN missed 31 measured shifts between two lines of one element in one sample by 0.12 eV on average, or 25% of their mean size (HSE06 by 0.12 eV and PBEsol by 0.14 eV), and by 0.6 at most, and had the right sign in 24 of the 25 of 0.2 eV or more. It missed 6 distances between lines of unlike elements by 0.17 eV on average, or 0.06% (HSE06 by 0.16 eV and PBEsol by 0.24 eV), and by 0.3 at most. In a change of those from one species or surface to another it missed by 0.23 eV, or 25% of the changes' mean size. That met our own marks. It had no case like this one, with such a species on this sort of substrate, so these values' errors may be larger. A transition metal's own line in a compound is less sure: r²SCAN missed 6 measured shifts of Ti, Cr, Fe and Co between gases by 0.45 eV on average, or 18% (HSE06 by 0.30 eV). The scale of Hf is set in a metallic crystal, and carries over to other materials less well. On such scales r²SCAN's binding energies of gases were off from measurements by -0.1 to +0.1 eV for Sn, -1.2 to -0.3 eV for Ti, -1.1 to -0.3 eV for Cr, +0.3 to +0.4 eV for Fe and +0.2 to +0.9 eV for Co (at most 0.3%), and no other element was tested. A distance between such a line and another element's has that error too, and shifts between like compounds should be surer. On the molecules by which we chose the PAW files, r²SCAN's shifts differed on average from those of all-electron PySCF, whose whole core relaxes, by 0.04 eV for Hf (2%; 3 molecules; 0.25 eV in the final-state part alone), 0.08 eV for Br (3%; 4 molecules; 0.01 eV in the final-state part alone), 0.04 eV for Ge (1%; 5 molecules; 0.10 eV in the final-state part alone) and 0.18 eV for Si (7%; 6 molecules; 0.11 eV in the final-state part alone). In tests on a few insulators and semiconductors, a line moved by 0.03 eV on average and 0.16 at most with the holes twice as far apart, at the same coverage (21 holes, in PBEsol); by 0.03 eV on average and 0.10 at most with a thicker slab (9 holes, in PBEsol); by 0.01 eV on average and 0.08 at most with a finer k-mesh (15 holes, in PBEsol); by 0.03 eV on average and 0.13 at most with a cutoff of 600 eV and exact projectors (9 holes, in r²SCAN). Between our thin slabs of one compound, the distance of the substrate's own lines from each other varies by up to about 0.4 eV (0.7 in SrTiO₃). No shift of a surface species from a free molecule was checked against measurements, and such a one also has the error of the face's vacuum level. The lines are for this coverage, and include the field of the species in the other cells. In three PBEsol tests outside metals, a quarter of the coverage moved a line by 0.14 to 0.37 eV, or 14 to 27% of the species' change to the vacuum level. A line also depends on its structure: bonds 0.02 Å shorter moved one molecule's Hf 4f by 0.22 eV.", "substrate": {"about": "Its own lines are of a hole on one atom near the clean slab's middle, which is only 4 Å under its outermost atoms, moved by their initial-state shifts to the mean of that element's atoms there.", "binding_energy_eV": {"Si 2p3/2": {"r²SCAN": 103.95, "HSE06": 104.0, "PBEsol": 104.08}, "Ge 3d5/2": {"r²SCAN": 33.63, "HSE06": 33.68, "PBEsol": 33.69}}, "standard_deviation_of_those_atoms'_levels_in_r²SCAN_eV": {"Si": 0.18, "Ge": 0.12}, "electronic_permittivity_in_the_slab's_middle_in_r²SCAN": 12.5, "change_of_the_vacuum_level_from_the_clean_face's_in_r²SCAN_eV": 0.46}, "lines": [{"line": "Hf 4f7/2", "atom": "Hf1", "which_is": "Hf in HfBr4, bonded to H and 4 Br", "atoms_like_it_with_itself": 1, "bond_lengths_ang": {"H": [2.27], "Br": [2.45, 2.47, 2.47, 2.47]}, "height_over_the_clean_face's_outermost_heavy_atom_ang": 3.5, "doubt": "Its energy was slow to settle, probably as electrons drifted into a level that the hole pulls down. So every functional's value may include some or all of that transfer, and a measured line may be split, or lie higher. ", "binding_energy_eV": {"r²SCAN": 22.12, "HSE06": 22.13, "PBEsol": 21.7}, "shifts": [{"from": "free HfBr4's Hf bonded to 4 Br", "eV": {"r²SCAN": -1.76, "HSE06": -1.75, "PBEsol": -1.8}, "initial-state_part_in_r²SCAN_eV": -0.36, "final-state_part_in_r²SCAN_eV": -1.4}], "in_r²SCAN": {"bader_charge_without_and_with_the_hole_e": [2.16, 2.03], "species'_gain_of_bader_electrons_with_the_hole": 0.21, "correction_for_the_hole's_images_already_included_eV": 3.13}}, {"line": "Br 3d5/2", "atom": "Br2", "which_is": "Br in HfBr4, bonded to Hf", "atoms_like_it_with_itself": 4, "bond_lengths_ang": {"Hf": [2.47]}, "height_over_the_clean_face's_outermost_heavy_atom_ang": 3.7, "binding_energy_eV": {"r²SCAN": 74.39, "HSE06": 74.41, "PBEsol": 74.38}, "shifts": [{"from": "free HfBr4's Br bonded to Hf", "eV": {"r²SCAN": -1.79, "HSE06": -1.8, "PBEsol": -1.81}, "initial-state_part_in_r²SCAN_eV": -0.5, "final-state_part_in_r²SCAN_eV": -1.29}], "in_r²SCAN": {"bader_charge_without_and_with_the_hole_e": [-0.55, 0.12], "species'_gain_of_bader_electrons_with_the_hole": 0.17, "range_of_the_like_atoms'_initial-state_shifts_from_this_one_eV": [-0.09, 0.1], "correction_for_the_hole's_images_already_included_eV": 3.17}}], "agreement_of_the_functionals": {"shifts_whose_sign_they_agree_on": 2, "shifts_whose_sign_they_disagree_on": 0, "their_mean_span": "0.03 eV, or 2% of the shifts' mean size"}, "structure": {"about": "In Å, with z along the outward normal. The atoms with lines are numbered, and the rest of the species and the slab's nearest atoms follow.", "cell_ang": [[11.067, 0.0, 0.0], [0.0, 11.067, 0.0], [0.0, 0.0, 25.0]], "atoms": ["Hf1 0.00 0.00 0.00", "Br2 1.78 1.70 0.22", "H 0.26 0.90 -2.07", "Br -2.31 0.81 -0.35", "Br 0.53 -2.02 -1.33", "Br -0.12 -0.92 2.27", "Ge -0.15 1.23 -3.55", "H 3.43 -2.19 -2.17", "H 0.47 -5.09 -2.08", "H -2.16 3.42 -2.15", "H 3.00 3.54 -2.12", "H -2.60 -2.11 -2.14", "H -5.11 0.39 -2.07", "Si -1.85 2.99 -3.54", "Ge 1.76 2.12 -4.79", "Ge -1.08 -0.71 -4.70"]}, "run_times": ["the ground state of a slab in VASP, in PBEsol and then r²SCAN, with its answer to a field (85 atoms): 1,116 s on 16 vCPUs (AMD EPYC).", "the ground state of a slab in VASP, in PBEsol and then r²SCAN and then HSE06 (85 atoms): 2,033 s on 16 vCPUs (Intel Xeon).", "a core hole of a slab in VASP, in PBEsol and then r²SCAN, 2 runs (85 atoms): 496 to 541 s each on 16 vCPUs (AMD EPYC, Intel Xeon).", "a core hole of a slab in VASP, in PBEsol and then r²SCAN and then HSE06, 2 runs (85 atoms): 1,482 to 1,551 s each on 16 vCPUs (AMD EPYC)."]}